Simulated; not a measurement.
{"formula": "SrMgZn2F8", "space_group": "Cmmm", "property": "elastic stiffness", "method": {"name": "r²SCAN, from the stresses under strains of about 1% with the atoms relaxed, at 0 K", "program": "dft", "known_error": "In our tests of r²SCAN on semiconductors and insulators without moments, the bulk modulus was typically 6% from the measured one (167 crystals), and the shear modulus 4%, mostly too high (57)."}, "notes": ["The constants are the independent ones, in Voigt's notation, with x along a and y in the plane of a and b.", "The first three moduli are a polycrystal's, as Hill's means of Reuss's and Voigt's bounds, and they give the sound speeds and the Debye temperature. The hydrostatic bulk modulus is a single crystal's, in the limit of zero pressure. The minimum conductivity is Cahill's estimate of what vibrations alone would carry in the same solid fully disordered, at high temperature, and isn't the crystal's.", "An elastically stable crystal can still have unstable vibrations.", "The remaining notes are on the crystal's structure and ground state.", "The gap of a halide in r²SCAN is typically 25 to 35% too narrow, by our tests."], "caution": "Some of these results are doubtful; see the notes after them.", "values": {"bulk_modulus_GPa": 90.3, "shear_modulus_GPa": 31.7, "young_modulus_GPa": 85.1, "poisson_ratio": 0.34, "elastically_stable": true, "elastic_constants_GPa": {"C11": 182, "C12": 21.3, "C13": 88.7, "C22": 178, "C23": 36.1, "C33": 166, "C44": 11.5, "C55": 46.4, "C66": 14.6}, "density_g_per_cm3": 4.19, "hydrostatic_bulk_modulus_GPa": 89.6, "bulk_modulus_bounds_GPa": [89.6, 91.0], "shear_modulus_bounds_GPa": [23.5, 39.9], "universal_anisotropy_index": 3.5, "bulk_over_shear_modulus": 2.85, "young_moduli_along_x_y_z_GPa": [135, 171, 119], "linear_compressibilities_along_x_y_z_per_TPa": [3.38, 4.55, 3.23], "longitudinal_sound_speed_km_per_s": 5.62, "transverse_sound_speed_km_per_s": 2.75, "mean_sound_speed_km_per_s": 3.09, "debye_temperature_K": 391, "minimum_lattice_thermal_conductivity_W_per_m_K": 1.1}, "structure": {"cell": {"a": 6.693, "b": 7.032, "c": 6.646}, "sites": [["Sr", "2a", 0, 0, 0], ["Mg", "2d", 0, 0, 0.5], ["Zn", "4l", 0, 0.5, 0.2671], ["F", "4i", 0, 0.3315, 0], ["F", "4j", 0, 0.2967, 0.5], ["F", "8o", 0.2068, 0, 0.2885]], "relaxed_in": "r²SCAN", "starting_structure": "a calculated one from the Alexandria database"}, "ground_state": {"method": "r²SCAN", "program": "dft", "energy_above_hull_meV_per_atom": 78, "magnetic_order": "none"}, "notes_on_the_results": {"notes": ["The crystal is so anisotropic that its polycrystal's shear modulus, and what follows from that, is only a rough guide."]}, "run_times": {"this_property": ["r²SCAN relaxation in a fixed cell for the elastic constants, 6 runs (12 atoms, 108 k-points): from 8 s (4 steps) to 13 s (7 steps) on 16 vCPUs (AMD EPYC), summing to 61 s.", "r²SCAN relaxation in a fixed cell for the elastic constants (12 atoms, 108 k-points, 2 steps): 15 s on 4 vCPUs (AMD EPYC).", "Together these used 17 vCPU-minutes."]}}